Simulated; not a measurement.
{"formula": "Zn2In2S5", "space_group": "P6_3mc", "property": "Seebeck coefficient against doping and temperature", "of": {"carriers": "electrons"}, "method": {"name": "Boltzmann equation at a constant relaxation time, on r²SCAN's bands with spin–orbit coupling and without rVV10", "program": "The DFT code and BoltzTraP2 26.3.1", "known_error": "In our tests on 18 doped crystals with gaps under 1 eV in r²SCAN, it missed 76 measured coefficients by 24 μV/K in the median, and nine in ten by under 100. Our checks add no k-points between the lines that a note describes, so a value can occasionally be off by several times what they show, above all where many bands cross near an edge, as in a supercell."}, "notes": ["The undoped values hang on the gap, and the coefficient above all on the assumption that electrons and holes have the same relaxation time. At 300 K they hold only for a perfect crystal, since a real one's defects can outnumber so few carriers.", "Each mass is that of one parabolic band with as many electrons and the same conductivity or Seebeck coefficient. Those are of the electrons alone, and count the undoped crystal's own among them.", "The values without an axis are for grains of all orientations side by side.", "While one sign of carrier conducts, the coefficient depends on how the relaxation time changes with energy, and not on its length. The second set of values has scattering in proportion to the density of states, which in doped crystals missed measurements by more, nearly always falling short, and sometimes had the wrong sign.", "The highest power factor is sought among the dopings of 10¹⁷ to 10²¹ per cm³ that give the coefficient the carriers' own sign, and leave the Fermi level within 0.5 eV of the gap.", "Doping only moves the Fermi level in the static crystal's bands, which is crude at 10²¹ per cm³. Phonon drag and polarons are left out, and whether the crystal can be so doped or so heated isn't calculated."], "caution": "Some of these results are doubtful; see the notes after them.", "values": {"net_doping_per_cm3": [1e+18, 1e+19, 1e+20, 1e+21], "seebeck_coefficient_microvolt_per_K": {"300 K": [-274, -111, -31, null], "600 K": [-272, -184, -62, null], "900 K": [-131, -193, -97, null]}, "seebeck_coefficient_with_scattering_by_density_of_states_microvolt_per_K": {"300 K": [-218, -64, 4, null], "600 K": [-272, -122, -1, null], "900 K": [-206, -153, -19, null]}, "seebeck_coefficient_by_axis_microvolt_per_K": {"a": {"300 K": [-274, -111, -37, null], "600 K": [-242, -190, -74, null], "900 K": [-82, -189, -113, null]}, "c": {"300 K": [-276, null, null, null], "600 K": [-333, null, null, null], "900 K": [null, null, null, null]}}, "conductivity_over_relaxation_time_1e18_per_ohm_m_s": {"300 K": [0.14, 1.2, null, null], "600 K": [0.18, 1.1, null, null], "900 K": [0.6, 1.1, null, null]}, "conductivity_over_relaxation_time_by_axis_1e18_per_ohm_m_s": {"a": {"300 K": [0.13, 1.2, 7.8, null], "600 K": [0.18, 1.1, 7.4, null], "900 K": [0.67, 1.1, 6.9, null]}, "c": {"300 K": [0.15, 1.4, null, null], "600 K": [0.17, null, null, null], "900 K": [null, null, null, null]}}, "undoped_seebeck_coefficient_microvolt_per_K": {"300 K": -418, "600 K": -186, "900 K": null}, "undoped_seebeck_coefficient_with_scattering_by_density_of_states_microvolt_per_K": {"300 K": -622, "600 K": -313, "900 K": -211}, "undoped_seebeck_coefficient_by_axis_microvolt_per_K": {"a": {"300 K": -299, "600 K": -108, "900 K": -55}, "c": {"300 K": -694, "600 K": -384, "900 K": null}}, "undoped_conductivity_over_relaxation_time_1e18_per_ohm_m_s": {"300 K": 0.0012, "600 K": 0.11, "900 K": 0.57}, "undoped_conductivity_over_relaxation_time_by_axis_1e18_per_ohm_m_s": {"a": {"300 K": 0.0013, "600 K": 0.12, "900 K": 0.64}, "c": {"300 K": 0.0011, "600 K": 0.094, "900 K": null}}, "undoped_carriers_of_each_sign_per_cm3": {"300 K": 7300000000000000.0, "600 K": 7.6e+17, "900 K": 4.6e+18}, "fermi_level_above_the_conduction_band_bottom_eV": {"300 K": [-0.01, 0.08, 0.31, null], "600 K": [-0.07, 0.05, 0.29, null], "900 K": [-0.07, 0.01, 0.26, null]}, "conductivity_mass_in_electron_masses": {"300 K": [0.2, 0.23, null, null], "600 K": [0.24, 0.26, null, null], "900 K": [0.3, 0.31, null, null]}, "seebeck_mass_in_electron_masses": {"300 K": [0.18, 0.19, 0.22, null], "600 K": [0.19, 0.2, 0.23, null], "900 K": [0.21, 0.21, 0.25, null]}, "highest_power_factor_over_relaxation_time_1e10_W_per_m_K2_s": {"300 K": null, "600 K": null, "900 K": null}, "doping_at_that_power_factor_per_cm3": {"300 K": null, "600 K": null, "900 K": null}, "seebeck_coefficient_at_that_power_factor_microvolt_per_K": {"300 K": null, "600 K": null, "900 K": null}, "with_a_coefficient_of_at_least_100_microvolt_per_K": {"highest_power_factor_over_relaxation_time_1e10_W_per_m_K2_s": {"900 K": null}, "doping_at_that_power_factor_per_cm3": {"900 K": null}, "seebeck_coefficient_at_that_power_factor_microvolt_per_K": {"900 K": null}}, "gap_of_these_bands_eV": 0.37}, "structure": {"cell": {"a": 3.864, "c": 30.315}, "sites": [["Zn", "2b", "1/3", "2/3", 0], ["Zn", "2b", "1/3", "2/3", 0.2538], ["In", "2a", 0, 0, 0.3763], ["In", "2b", "1/3", "2/3", 0.6433], ["S", "2b", "1/3", "2/3", 0.1096], ["S", "2b", "1/3", "2/3", 0.3273], ["S", "2b", "1/3", "2/3", 0.5207], ["S", "2b", "1/3", "2/3", 0.7255], ["S", "2b", "1/3", "2/3", 0.919]], "relaxed_in": "r²SCAN+rVV10", "starting_structure": "a calculated one from the Materials Project"}, "ground_state": {"method": "r²SCAN+rVV10", "program": "dft", "energy_above_hull_meV_per_atom": 85, "magnetic_order": "none"}, "notes_on_the_results": {"notes": ["The undoped crystal's own electrons and holes change the coefficient by 10 μV/K or more up to 10¹⁸ per cm³ at 600 K and up to 10¹⁹ at 900 K, and the second set's often at heavier doping and lower temperature too. Those values hang on the gap, and on giving electrons and holes the same relaxation time. r²SCAN usually makes a gap too narrow. HSE06 gives these bands a gap of 0.85 eV.", "The bands have a gap of 0.37 eV, against a gap of 0.39 eV without spin–orbit coupling.", "The sums count the calculated bands' states within 1.2 eV of the band edges, with BoltzTraP2's limit on the Fermi function's argument (fd._FD_XMAX) set to 60. For the second set, our script finds the mean squared velocity at each energy in bins of 0.005 meV, on up to eight randomly shifted k-meshes.", "BoltzTraP2 interpolated the bands from 144 k-points that symmetry leaves distinct, and misses further points near the edges by about 2 meV. The crystal's lattice planes lie up to 30.3 Å apart, so each k-point near a band edge was put on a line of 16 across the zone, at right angles to those planes. As a check, the sums were repeated with lines of half as many, and with a Fourier series that is smoother from one line to the next, each time with other random shifts. That changes the given tables of Seebeck coefficients and conductivities by 5% or less, with a coefficient's size taken as at least 86 μV/K and at most 500. Any that it changes by over 5%, or doesn't give, is null, as is an axis's coefficient wherever its conductivity is. So is any mass or power factor that rests on one, or itself changes by over 10%, or whose best doping isn't settled.", "A Seebeck coefficient is also null where the Fermi level would lie over 0.5 eV beyond the gap, which wasn't calculated.", "The remaining notes are on the crystal's structure and ground state.", "In r²SCAN+rVV10, a gap as narrow as this crystal's is often half the real one, or less."]}, "run_times": {"this_property": ["r²SCAN single point, 2 runs (18 atoms): 9 s (36 k-points) and 31 s (200 k-points) on 4 vCPUs (AMD EPYC).", "r²SCAN single point with band energies (18 atoms, 64 k-points, bands at 52 k-points): 15 s on 16 vCPUs (AMD EPYC).", "r²SCAN single point with band energies (18 atoms, 64 k-points, bands at 3 k-points): 18 s on 4 vCPUs (AMD EPYC).", "r²SCAN+SOC single point with band energies, 3 runs (18 atoms, 64 k-points): from 18 s (bands at 6 k-points) to 40 s (bands at 28 k-points) on 16 vCPUs, summing to 91 s.", "r²SCAN+SOC single point with band energies (18 atoms, 64 k-points, bands at 112 k-points): 2.6 min on 16 vCPUs (Intel Xeon).", "BoltzTraP2, band interpolation and Boltzmann transport, 3 runs (18 atoms, 20 bands): from 13 s (80 irreducible k-points) to 62 s (144 irreducible k-points) on 4 vCPUs (AMD EPYC), summing to 2.1 min.", "Together these used 82 vCPU-minutes."]}}